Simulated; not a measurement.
{"material": "HfO2 with Sr on 6.25% of the cation sites and compensating vacancies on 3.12% of the O sites, with the dopants in quasi-random arrangement 2, stress-free", "series": ["HfO2 with 2 Sr on cation sites and 2 anion vacancies, in a cell of 32 formula units, stress-free: the dopants' arrangement changes"], "method": "Plane-wave PAW DFT in our DFT code, with static nuclei, in a neutral periodic cell of 32 formula units, Hf30Sr2O62. Structures were searched with the learned potential PET-MAD, which also proposed the steps, and relaxed on r²SCAN+rVV10's forces at the k-point (¼, ¼, ¼). Values in r²SCAN, PBEsol and LDA are each relaxed again in that functional, on its own lattice, and HSE06's are single points on the r²SCAN+rVV10 structures. Energies, gaps and charges are taken on four k-points that include Γ, after a search for lower electronic states, which also tries spin in the main method, and in the others if the gap is narrow. A gap is between the last filled and the first empty level there, a defect's included. The smooth cutoff is centred at 570 eV, or 510 eV in HSE06. The cell's edges are free and its angles held, but for the monoclinic phase's own. The polar phase's long axis is a, its polar and spacer layers alternate along b, and its polar axis is c. Space groups are those of the pure oxides. Each phase was tested for a plateau by relaxing its atoms further, towards 0.001 eV/Å, and then its cell if they moved, and any fall of over 0.5 meV per formula unit was kept. The cations are in one fixed quasi-random arrangement. Coordinations are Hoppe's effective ones, with their weighted bond lengths. PET-MAD tried each compensating vacancy or guest anion on each site in turn, separately in each stress-free phase. With several such vacancies that reaches only a few of their arrangements, so a phase's lowest one may lie several to tens of meV per formula unit under the one that is given. The search for the tetragonal phase leans against forms in which Hf and Zr lose their eighth bond, and of two searches for a sevenfold phase, one that keeps it whole is preferred to one that half collapses. Two cells' levels are lined up by the mean electrostatic potential at their O atoms. There is no vibrational, surface or interface energy.", "known_errors": ["The checks against measurements give mean differences, for r²SCAN+rVV10 unless another method is named. Our marks were set beforehand. A value's is in brackets, and changes between compositions or stresses have to be within 50% of their size, with 80% going the right way.", "The polar phase's lattice constants, against measured ones of HfO2 with Ce, Y or Zr and of ZrO2: 0.6% off on 16 values (mark 1%). This met our marks.", "The HSE06 gap, against a film of Hf0.5Zr0.5O2: 6% too high on 1 value (mark 10%). This met our marks.", "The tetragonal phase's energy over the monoclinic's at 0 K, against the heats of that change in hot HfO2 and ZrO2: 28% too high on 2 values (mark 30%); the change is 98% off. This missed our marks.", "Whether the dopants with which one lab found a high remanent polarisation (Y, La, Sr, Ba, Nd, Sm and Er) favour polar over monoclinic HfO2, at 6.25%, more than those with a low one (Al, Ga, In, Mg, Co and Ni): 42 of 42 pairs go the right way. This met our marks. The order within either group wasn't tested.", "Which way HfO2's phases move with more Y, Sr, Ba, Mg or Ce, against experiment: 5 of 6 go the right way. This met our marks. The wrong one is Mg's.", "Other dopants weren't checked, nor the effects of vacancies or strain.", "VASP's r²SCAN+rVV10 differs by 6% on 23 energies (of 36 meV per formula unit on average).", "In undoped crystals, on 33 energies (of 47 meV per formula unit on average), the differences from the RPA are 6% for r²SCAN+rVV10, 33% for r²SCAN, 13% for PBEsol, 35% for LDA and 50% for HSE06.", "A doped cell's stress-free phases are searched twice, the second time harder. So a lower form may remain.", "Another quasi-random arrangement of the dopants changed 84 energies between phases by 24% on average, and 28 meV per formula unit at most."], "doubts": ["Some of these results are doubtful; see the notes after them."], "energy_over_the_polar_phase_meV_per_formula_unit": {"monoclinic (P2₁/c)": {"r²SCAN+rVV10": -11.4, "r²SCAN": -28.0, "PBEsol": -29.9, "HSE06": -39.1, "methods_agree_on_the_sign": "yes"}, "antipolar orthorhombic (Pbca)": {"r²SCAN+rVV10": -51.2, "r²SCAN": -46.0, "PBEsol": -44.8, "HSE06": -42.0, "methods_agree_on_the_sign": "yes"}, "tetragonal (P4₂/nmc)": {"r²SCAN+rVV10": -5.8, "r²SCAN": -1.0, "PBEsol": -7.7, "HSE06": -2.8, "methods_agree_on_the_sign": "too close to tell"}, "non-polar orthorhombic (Pbcn)": {"r²SCAN+rVV10": 63.5, "r²SCAN": 27.5, "PBEsol": 60.5, "HSE06": 10.5, "methods_agree_on_the_sign": "yes among these, but there is no value in LDA"}}, "lowest_of_these": {"r²SCAN+rVV10": "antipolar", "r²SCAN": "antipolar", "PBEsol": "antipolar", "LDA": "antipolar", "HSE06": "antipolar"}, "changes": {"from": "HfO2 with Sr on 6.25% of the cation sites and compensating vacancies on 3.12% of the O sites, stress-free", "the polar phase's own energy, in meV per formula unit": {"r²SCAN+rVV10": 2.6, "r²SCAN": -0.6, "PBEsol": 1.9, "LDA": 4.6, "HSE06": -3.8, "methods_agree_on_the_sign": "no"}, "the monoclinic (P2₁/c) phase's energy over the polar phase's, in meV per formula unit": {"r²SCAN+rVV10": -6.9, "r²SCAN": -5.1, "PBEsol": -7.4, "HSE06": -4.2, "methods_agree_on_the_sign": "yes"}, "the antipolar orthorhombic (Pbca) phase's energy over the polar phase's, in meV per formula unit": {"r²SCAN+rVV10": -25.8, "r²SCAN": -22.2, "PBEsol": -21.9, "HSE06": -18.6, "methods_agree_on_the_sign": "yes"}, "the tetragonal (P4₂/nmc) phase's energy over the polar phase's, in meV per formula unit": {"r²SCAN+rVV10": 8.1, "r²SCAN": 11.2, "PBEsol": 7.7, "HSE06": 15.5, "methods_agree_on_the_sign": "yes", "note": "In the other case the tetragonal cell has lost many of its eighth bonds."}, "the polar phase's gap, in eV": {"r²SCAN+rVV10": 0.55, "r²SCAN": 0.55, "PBEsol": 0.55, "LDA": 0.62, "HSE06": 0.59, "methods_agree_on_the_sign": "yes"}, "the polar phase's last filled and first empty levels, in eV": {"HSE06": [0.04, 0.63]}}, "phases": {"polar orthorhombic (Pca2₁)": {"search": "PET-MAD relaxed 203 starts, of which 177 kept this phase, and r²SCAN+rVV10 refined 15.", "r²SCAN+rVV10": {"a_b_c_A": [5.247, 5.077, 5.084], "volume_per_cation_site_A3": 33.86, "by_element": {"Sr": {"coordination": 6.6, "bond_A": 2.469, "bader_charge_e": 1.6}, "Hf": {"coordination": 6.4, "bond_A": 2.119, "bader_charge_e": 2.72}, "O": {"coordination": 3.2, "bond_A": 2.123, "bader_charge_e": -1.37}}, "mean_anion_shifts_from_fluorite_A": {"tetragonal_along_a": 0.324, "polar_along_c": 0.208, "antipolar_along_c": 0.22}, "rms_shift_from_the_pure_phase_A": 0.28}, "r²SCAN": {"a_b_c_A": [5.266, 5.089, 5.098]}, "PBEsol": {"a_b_c_A": [5.242, 5.076, 5.083]}, "LDA": {"a_b_c_A": [5.175, 5.039, 5.044]}, "gap_eV": {"r²SCAN+rVV10": 4.63, "r²SCAN": 4.7, "PBEsol": 4.15, "LDA": 4.17, "HSE06": 5.79}, "lowest_sites_found": [{"what": "anion vacancy", "bonded_sites": ["Hf", "Hf", "Sr"], "nearest_dopant_A": 2.2, "nearest_vacancy_A": 2.8}, {"what": "anion vacancy", "bonded_sites": ["Hf", "Hf", "Sr", "Sr"], "nearest_dopant_A": 2.1, "nearest_vacancy_A": 2.8}]}, "monoclinic (P2₁/c)": {"search": "PET-MAD relaxed 171 starts, of which 171 kept this phase, and r²SCAN+rVV10 refined 18.", "r²SCAN+rVV10": {"a_b_c_A": [5.325, 5.146, 5.183], "angles_deg": [90.0, 90.0, 99.3], "volume_per_cation_site_A3": 35.04, "by_element": {"Sr": {"coordination": 6.0, "bond_A": 2.398, "bader_charge_e": 1.59}, "Hf": {"coordination": 6.5, "bond_A": 2.119, "bader_charge_e": 2.71}, "O": {"coordination": 3.3, "bond_A": 2.126, "bader_charge_e": -1.36}}}, "r²SCAN": {"a_b_c_A": [5.349, 5.164, 5.189], "angles_deg": [90.0, 90.0, 99.4]}, "PBEsol": {"a_b_c_A": [5.326, 5.148, 5.183], "angles_deg": [90.0, 90.0, 99.6]}, "LDA": {"a_b_c_A": [5.272, 5.102, 5.144], "angles_deg": [90.0, 90.0, 99.6]}, "gap_eV": {"r²SCAN+rVV10": 4.22, "r²SCAN": 4.29, "PBEsol": 3.78, "LDA": 3.72, "HSE06": 5.37}, "last_filled_and_first_empty_levels'_shifts_from_the_polar_phase_eV": {"HSE06": [0.01, -0.41]}, "lowest_sites_found": [{"what": "anion vacancy", "bonded_sites": ["Hf", "Hf", "Sr"], "nearest_dopant_A": 2.1, "nearest_vacancy_A": 6.2}, {"what": "anion vacancy", "bonded_sites": ["Hf", "Hf", "Sr"], "nearest_dopant_A": 2.1, "nearest_vacancy_A": 6.2}]}, "antipolar orthorhombic (Pbca)": {"search": "PET-MAD relaxed 203 starts, of which 189 kept this phase, and r²SCAN+rVV10 refined 2.", "r²SCAN+rVV10": {"a_b_c_A": [5.226, 5.015, 5.115], "volume_per_cation_site_A3": 33.51, "by_element": {"Sr": {"coordination": 6.7, "bond_A": 2.49, "bader_charge_e": 1.6}, "Hf": {"coordination": 6.6, "bond_A": 2.124, "bader_charge_e": 2.72}, "O": {"coordination": 3.3, "bond_A": 2.129, "bader_charge_e": -1.37}}}, "r²SCAN": {"a_b_c_A": [5.238, 5.029, 5.128]}, "PBEsol": {"a_b_c_A": [5.223, 5.014, 5.113]}, "LDA": {"a_b_c_A": [5.178, 4.972, 5.07]}, "gap_eV": {"r²SCAN+rVV10": 4.7, "r²SCAN": 4.71, "PBEsol": 4.13, "LDA": 4.1, "HSE06": 5.86}, "last_filled_and_first_empty_levels'_shifts_from_the_polar_phase_eV": {"HSE06": [-0.06, 0.02]}, "lowest_sites_found": [{"what": "anion vacancy", "bonded_sites": ["Hf", "Hf", "Sr"], "nearest_dopant_A": 2.0, "nearest_vacancy_A": 4.7}, {"what": "anion vacancy", "bonded_sites": ["Hf", "Hf", "Sr"], "nearest_dopant_A": 2.0, "nearest_vacancy_A": 4.7}]}, "tetragonal (P4₂/nmc)": {"search": "PET-MAD relaxed 243 starts, of which 188 kept this phase, and r²SCAN+rVV10 refined 16.", "r²SCAN+rVV10": {"a_b_c_A": [5.161, 5.101, 5.089], "volume_per_cation_site_A3": 33.5, "by_element": {"Sr": {"coordination": 7.4, "bond_A": 2.513, "bader_charge_e": 1.61}, "Hf": {"coordination": 6.6, "bond_A": 2.131, "bader_charge_e": 2.73}, "O": {"coordination": 3.3, "bond_A": 2.137, "bader_charge_e": -1.37}}, "rms_shift_from_the_pure_phase_A": 0.39, "share_of_Hf_and_Zr_with_eight_bonds_of_those_that_vacancies_allow": 0.4}, "r²SCAN": {"a_b_c_A": [5.179, 5.114, 5.101]}, "PBEsol": {"a_b_c_A": [5.157, 5.1, 5.087]}, "LDA": {"a_b_c_A": [5.105, 5.056, 5.045]}, "gap_eV": {"r²SCAN+rVV10": 4.65, "r²SCAN": 4.68, "PBEsol": 4.11, "LDA": 4.07, "HSE06": 5.81}, "last_filled_and_first_empty_levels'_shifts_from_the_polar_phase_eV": {"HSE06": [0.11, 0.14]}, "lowest_sites_found": [{"what": "anion vacancy", "bonded_sites": ["Hf", "Hf", "Hf", "Sr"], "nearest_dopant_A": 2.1, "nearest_vacancy_A": 3.3}, {"what": "anion vacancy", "bonded_sites": ["Hf", "Hf", "Hf", "Sr"], "nearest_dopant_A": 2.1, "nearest_vacancy_A": 3.3}]}, "non-polar orthorhombic (Pbcn)": {"search": "PET-MAD relaxed 251 starts, of which 190 kept this phase, and r²SCAN+rVV10 refined 13.", "r²SCAN+rVV10": {"a_b_c_A": [5.665, 4.948, 5.209], "volume_per_cation_site_A3": 36.5, "by_element": {"Sr": {"coordination": 5.2, "bond_A": 2.427, "bader_charge_e": 1.6}, "Hf": {"coordination": 5.7, "bond_A": 2.076, "bader_charge_e": 2.73}, "O": {"coordination": 2.8, "bond_A": 2.08, "bader_charge_e": -1.37}}}, "r²SCAN": {"a_b_c_A": [5.724, 4.936, 5.24]}, "PBEsol": {"a_b_c_A": [5.673, 4.948, 5.208]}, "gap_eV": {"r²SCAN+rVV10": 4.19, "r²SCAN": 4.24, "PBEsol": 3.75, "HSE06": 5.31}, "last_filled_and_first_empty_levels'_shifts_from_the_polar_phase_eV": {"HSE06": [-0.24, -0.72]}, "lowest_sites_found": [{"what": "anion vacancy", "bonded_sites": ["Hf", "Hf", "Sr"], "nearest_dopant_A": 2.0, "nearest_vacancy_A": 3.1}, {"what": "anion vacancy", "bonded_sites": ["Hf", "Sr", "Sr"], "nearest_dopant_A": 2.0, "nearest_vacancy_A": 3.1}]}}, "r²SCAN+rVV10_structure_of_the_polar_phase": {"cell_A": [[10.495, 0.0, 0.0], [0.0, 10.154, 0.0], [0.0, 0.0, 10.167]], "fractional_positions": {"Sr": "0.0054 0.9909 0.0158; 0.0156 0.2727 0.2479", "Hf": "0.0141 0.0077 0.4865; 0.9821 0.2347 0.7497; 0.0052 0.5064 0.9880; 0.0137 0.5054 0.5092; 0.9809 0.7196 0.2511; 0.9861 0.7453 0.7426; 0.2657 0.0100 0.2661; 0.2312 0.0144 0.7485; 0.2679 0.2335 0.9990; 0.2602 0.2407 0.5054; 0.2501 0.5002 0.2702; 0.2321 0.5028 0.7601; 0.2594 0.7555 0.9963; 0.2564 0.7482 0.5038; 0.5239 0.0043 0.0011; 0.5154 0.0092 0.5034; 0.4896 0.2577 0.2652; 0.4828 0.2433 0.7509; 0.5055 0.5152 0.9920; 0.5132 0.5172 0.5001; 0.4796 0.7438 0.2443; 0.4803 0.7472 0.7482; 0.7375 0.9888 0.2620; 0.7362 0.0059 0.7460; 0.7568 0.2539 0.9860; 0.7671 0.2387 0.4940; 0.7269 0.5051 0.2396; 0.7288 0.5059 0.7429; 0.7643 0.7389 0.9883; 0.7662 0.7369 0.4959", "O": "0.1682 0.1100 0.1291; 0.1346 0.1303 0.3840; 0.1265 0.1423 0.6238; 0.1245 0.1532 0.8694; 0.0837 0.5025 0.1713; 0.1658 0.3965 0.4236; 0.0624 0.4086 0.6867; 0.1774 0.4045 0.9353; 0.1054 0.7782 0.1217; 0.1154 0.6392 0.3831; 0.1396 0.6364 0.6309; 0.1090 0.6381 0.8814; 0.1675 0.8921 0.3952; 0.0750 0.8969 0.6472; 0.1767 0.8922 0.8903; 0.4232 0.1245 0.1304; 0.3760 0.1223 0.3840; 0.3832 0.1118 0.6267; 0.3669 0.1002 0.8785; 0.3030 0.3338 0.1824; 0.4095 0.3671 0.4158; 0.3126 0.3422 0.6768; 0.4229 0.3472 0.9198; 0.3692 0.6071 0.1288; 0.3651 0.6234 0.3812; 0.3847 0.6104 0.6265; 0.3601 0.6121 0.8757; 0.3346 0.8596 0.1562; 0.4169 0.8640 0.4059; 0.3239 0.8527 0.6627; 0.4309 0.8444 0.9215; 0.6946 0.1145 0.1135; 0.6166 0.1377 0.3696; 0.6341 0.1431 0.6235; 0.6081 0.1464 0.8763; 0.5610 0.4060 0.1606; 0.6640 0.3955 0.4088; 0.5622 0.4067 0.6665; 0.6667 0.4116 0.9151; 0.6242 0.6428 0.1188; 0.6121 0.6444 0.3699; 0.6341 0.6429 0.6193; 0.6111 0.6448 0.8681; 0.5789 0.8996 0.1740; 0.6717 0.9004 0.4312; 0.5679 0.9087 0.6740; 0.6780 0.9051 0.9164; 0.8702 0.1035 0.3604; 0.8833 0.1029 0.6166; 0.8540 0.1157 0.8693; 0.8131 0.3506 0.1581; 0.9206 0.3465 0.4501; 0.8101 0.3375 0.6824; 0.9335 0.3337 0.9318; 0.8710 0.6102 0.1166; 0.8601 0.5945 0.3714; 0.8833 0.6099 0.6217; 0.8583 0.5931 0.8690; 0.8427 0.8574 0.1572; 0.9199 0.8423 0.4063; 0.8197 0.8452 0.6601; 0.9115 0.8289 0.8973"}}, "notes_on_the_results": {"doubts": ["The cell that is listed as the polar phase is strongly distorted, and lies 26% of the way to the tetragonal phase. The other energies count from it.", "The cell that is listed as tetragonal is so only on average. It has distorted with the cell's own period, and only 40% of the Hf and Zr that could have eight bonds keep them. An undistorted tetragonal phase would lie higher.", "In LDA, the Pbcn phase relaxed to a structure nearer to the polar phase. It ended 0.14 Å rms from the pure polar phase, with 0 atoms over 0.7 Å from its sites, and 9% of the way to the antipolar phase."]}, "run_times": ["one phase's search with PET-MAD, and its r²SCAN+rVV10 relaxations in our DFT code, 5 runs (94 atoms): 874 to 3,714 s each on 4 vCPUs (AMD EPYC).", "one phase's search with PET-MAD, and its r²SCAN+rVV10 relaxations in our DFT code, 5 runs (94 atoms): 2,387 to 6,844 s each on 8 vCPUs (AMD EPYC, AMD EPYC 9755, Intel Xeon).", "tighter r²SCAN+rVV10 relaxations of the phases in our DFT code, 5 runs (94 atoms): 57 to 83 s each on 8 vCPUs (AMD EPYC, Intel Xeon).", "r²SCAN+rVV10 single points in our DFT code, with a search for lower electronic states and Bader charges (94 atoms): 1,984 s on 8 vCPUs (Intel Xeon).", "the phases, bands and saddle relaxed again in r²SCAN, in our DFT code, with steps from PET-MAD (94 atoms): 1,943 s on 8 vCPUs (Intel Xeon).", "tighter r²SCAN relaxations of the phases in our DFT code (94 atoms): 315 s on 8 vCPUs (Intel Xeon).", "r²SCAN single points in our DFT code, with a search for lower electronic states (94 atoms): 2,724 s on 8 vCPUs (Intel Xeon).", "the phases, bands and saddle relaxed again in PBEsol, in our DFT code, with steps from PET-MAD (94 atoms): 2,233 s on 8 vCPUs (Intel Xeon).", "tighter PBEsol relaxations of the phases in our DFT code (94 atoms): 228 s on 8 vCPUs (Intel Xeon).", "PBEsol single points in our DFT code, with a search for lower electronic states (94 atoms): 266 s on 8 vCPUs (Intel Xeon).", "the phases, bands and saddle relaxed again in LDA, in our DFT code, with steps from PET-MAD (94 atoms): 2,540 s on 8 vCPUs (Intel Xeon).", "tighter LDA relaxations of the phases in our DFT code (94 atoms): 190 s on 8 vCPUs (Intel Xeon).", "LDA single points in our DFT code, with a search for lower electronic states (94 atoms): 352 s on 8 vCPUs (Intel Xeon).", "HSE06 single points in our DFT code, with a search for lower electronic states (94 atoms): 3,065 s on 16 vCPUs (AMD EPYC).", "r²SCAN+rVV10 single points in our DFT code, with a search for lower electronic states (94 atoms): 313 s on 8 vCPUs (Intel Xeon).", "HSE06 single points in our DFT code, with a search for lower electronic states (94 atoms): 73 s on one H100."]}